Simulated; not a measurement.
{"formula": "Hg6Ge2O7", "space_group": "C2/m", "property": "band gap", "method": {"name": "HSE06, without phonons or spin–orbit coupling, but for the values that name the coupling", "program": "dft", "known_error": "In our tests on 31 oxides and halides of Zn, Cd, Ga, In, Ge, Sn or Sb, HSE06's gap was nearly always narrower than the measured one, by 0.55 eV on average."}, "notes": ["HSE06's band edges were sought on its k-mesh, at points where the ground state's bands lie at or near their edges, and where its own levels pointed to a narrower gap. So a place that symmetry doesn't fix is usually taken from those bands, and is only rough.", "The change that spin–orbit coupling makes to the gap is from HSE06 made self-consistent with it.", "Coordinates of k are in the reciprocal axes of the conventional cell."], "structure": {"cell": {"a": 12.056, "b": 7.873, "c": 6.137, "beta": 111}, "sites": [["Hg", "4i", 0.3867, 0, 0.9416], ["Hg", "8j", 0.1138, 0.2555, 0.578], ["Ge", "4i", 0.1535, 0, 0.1026], ["O", "2a", 0, 0, 0], ["O", "4i", 0.1993, 0, 0.859], ["O", "8j", 0.1997, 0.1848, 0.2695]], "relaxed_in": "r²SCAN", "starting_structure": "a calculated one from the Open Quantum Materials Database"}, "values": {"band_gap_eV": 2.46, "gap_type": "indirect", "valence_top_at": "zone-boundary point k = (0.5, 0.5, 0)", "conduction_bottom_at": "zone-boundary point k = (1, 0, 0)", "least_direct_gap_eV": 2.82, "least_direct_gap_at": "near k = (0, 0.67, 0)", "band_gap_with_spin_orbit_eV": 2.51, "least_direct_gap_with_spin_orbit_eV": 2.86}, "ground_state": {"method": "r²SCAN", "program": "dft", "energy_above_hull_meV_per_atom": 0, "band_gap_eV": 1.91, "band_gap_with_spin_orbit_eV": 1.94, "magnetic_order": "none"}, "run_times": {"this_property": ["HSE06 single point with band energies, 2 runs (15 atoms): 38 s (18 k-points, bands at 3 k-points) and 48 s (36 k-points, bands at 5 k-points) on 16 vCPUs (Intel Xeon).", "HSE06+SOC single point with band energies (15 atoms, 18 k-points, bands at 3 k-points): 1.8 min on 32 vCPUs (Intel Xeon).", "Together these used 80 vCPU-minutes."]}}